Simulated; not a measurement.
{"formula": "La6Mg23Sb", "space_group": "Fm-3m", "property": "vacancy", "of": {"defect": "La vacancy", "ends_as": "Mg on La's site beside a vacancy of Mg", "charge": 0}, "method": {"name": "r²SCAN supercell, relaxed in a fixed cell", "program": "dft", "known_error": "In 25 pure metals the vacancy's energy was 0.3 eV from the measured one on average and up to 1.1 eV off; no alloy or metallic compound was checked, and of magnetic compounds only two oxides, whose O vacancies were 0.3 and 0.9 eV too high."}, "notes": ["It is in a supercell of 60 atoms that repeats every 10.4 Å.", "Its cell was run without spin, so no moment was looked for.", "In the compound the chemical potential of La is at most its element's, and wherever it is lower, the vacancy costs less by as much.", "The values leave out spin–orbit coupling."], "structure": {"cell": {"a": 14.712}, "sites": [["La", "24e", 0.2832, 0, 0], ["Mg", "4a", 0, 0, 0], ["Mg", "24d", 0, 0.25, 0.25], ["Mg", "32f", 0.1239, 0.1239, 0.1239], ["Mg", "32f", 0.328, 0.328, 0.328], ["Sb", "4b", 0.5, 0.5, 0.5]], "relaxed_in": "r²SCAN", "starting_structure": "a measured one from the Crystallography Open Database"}, "values": {"formation_energy_with_its_atom_put_in_its_element_eV": 2.56, "the_same_with_no_atom_moved_eV": 2.85, "element_as": "double hcp La (space group P6_3/mmc)", "change_of_net_moment_muB": null}, "ground_state": {"method": "r²SCAN", "program": "dft", "energy_above_hull_meV_per_atom": 0, "magnetic_order": "none"}, "notes_on_the_results": {"notes": ["Relaxing moves the nearest atoms: 1 Sb by 0.06 Å inwards; 12 Mg by between 3.33 Å inwards and 0.01 Å outwards. That counts only the distance from the site, and the whole move is up to 3.80 Å. One Mg atom moves into the empty site and leaves its own, so the defect is an antisite beside a vacancy of Mg. The distances that shorten by 0.4 Å or more, to under 3.6 Å, are 1 Mg–Sb from 4.38 to 2.90 Å, 1 Mg–Mg from 6.85 to 3.35 Å, 1 Mg–Mg from 7.16 to 3.40 Å, 2 Mg–Mg from 5.34 to 3.43 Å and 2 Mg–Mg from 5.06 to 3.55 Å.", "A learned potential (PET-OMat) gave DFT its first guess, and found no other low minimum by pushing the atoms around this vacancy. The potential also relaxed nearby atoms of other elements into the empty site. Only its lowest result was a further starting structure for DFT, with one Mg moved in from 3.6 Å away. That led to the lowest form. A form with the site still empty could persist behind a barrier, which wasn't calculated. Such a search can miss a still lower form. Also relaxed: the same site from its first guess, 0.11 eV higher (its largest move is Sb's 0.26 Å)."]}, "run_times": {"this_property": ["The learned potential PET-OMat, relaxations of a supercell with a vacancy (59 atoms, 1 defect position): 31 s on 16 vCPUs (AMD EPYC).", "r²SCAN relaxation in a fixed cell (59 atoms, 18 k-points, 4 steps): 49 s on 16 vCPUs (AMD EPYC).", "r²SCAN single point, 3 runs: from 35 s (30 atoms, 192 k-points) to 1.7 min (59 atoms, 96 k-points) on 16 vCPUs (AMD EPYC), summing to 2.9 min.", "r²SCAN single point (30 atoms, 36 k-points): 58 s on 4 vCPUs (Intel Xeon).", "r²SCAN relaxation in a fixed cell, 2 runs (18 k-points, 4 steps): 97 s (59 atoms) and 1.7 min (60 atoms) on 16 vCPUs (Intel Xeon).", "r²SCAN single point (59 atoms, 96 k-points): 19 min on 16 vCPUs (Intel Xeon).", "Together these used 7.0 vCPU-hours.", "Its runs, timed or not, include those on the perfect crystal, but not any shared ones behind its element's energy.", "Besides those, the learned potential PET-OMat, relaxations with an atom of another element moved into the empty site: 6 min on 16 vCPUs (AMD EPYC), for 64 vacancies at once."]}}